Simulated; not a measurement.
{"formula": "CaY2S4", "space_group": "Pnma", "property": "Seebeck coefficient against doping and temperature", "of": {"carriers": "holes"}, "method": {"name": "Boltzmann equation at a constant relaxation time, on r²SCAN's bands with spin–orbit coupling", "program": "The DFT code and BoltzTraP2 26.3.1", "known_error": "In our only tests with gaps over 1 eV in r²SCAN, on three oxides and TiCoSb, whose gaps reach 2.2 eV, it fell short of all 14 measured coefficients, typically by a third. Our checks add no k-points between the lines that a note describes, so a value can occasionally be off by several times what they show, above all where many bands cross near an edge, as in a supercell."}, "notes": ["Each mass is that of one parabolic band with as many holes and the same conductivity or Seebeck coefficient.", "The values without an axis are for grains of all orientations side by side.", "While one sign of carrier conducts, the coefficient depends on how the relaxation time changes with energy, and not on its length. The second set of values has scattering in proportion to the density of states, which in doped crystals missed measurements by more, nearly always falling short, and sometimes had the wrong sign.", "The highest power factor is sought among the dopings of 10¹⁷ to 10²¹ per cm³ that give the coefficient the carriers' own sign, and leave the Fermi level within 0.5 eV of the gap.", "Doping only moves the Fermi level in the static crystal's bands, which is crude at 10²¹ per cm³. Phonon drag and polarons are left out, and whether the crystal can be so doped or so heated isn't calculated.", "The remaining notes are on the crystal's structure and ground state.", "The gap in r²SCAN is typically 20 to 30% too narrow, by our tests."], "caution": "The crystal's structure or ground state is in some doubt; see the notes after the results.", "values": {"net_doping_per_cm3": [1e+18, 1e+19, 1e+20, 1e+21], "seebeck_coefficient_microvolt_per_K": {"300 K": [511, 315, 134, 31], "600 K": [600, 402, 211, 62], "900 K": [656, 458, 264, 100]}, "seebeck_coefficient_with_scattering_by_density_of_states_microvolt_per_K": {"300 K": [468, 271, 92, -14], "600 K": [545, 347, 155, 0], "900 K": [594, 396, 200, 27]}, "seebeck_coefficient_by_axis_microvolt_per_K": {"a": {"300 K": [508, 312, 131, 36], "600 K": [598, 400, 210, 61], "900 K": [655, 458, 264, 101]}, "b": {"300 K": [545, 348, 162, 62], "600 K": [648, 450, 259, 120], "900 K": [722, 524, 331, 168]}, "c": {"300 K": [508, 311, 131, 20], "600 K": [591, 393, 202, 39], "900 K": [639, 441, 245, 67]}}, "conductivity_over_relaxation_time_1e18_per_ohm_m_s": {"300 K": [0.034, 0.33, 3.1, 18], "600 K": [0.027, 0.27, 2.5, 16], "900 K": [0.021, 0.21, 2.0, 13]}, "conductivity_over_relaxation_time_by_axis_1e18_per_ohm_m_s": {"a": {"300 K": [0.017, 0.17, 1.5, 9.3], "600 K": [0.013, 0.13, 1.2, 7.7], "900 K": [0.01, 0.1, 0.98, 6.6]}, "b": {"300 K": [0.0098, 0.099, 1.1, 11], "600 K": [0.011, 0.11, 1.1, 11], "900 K": [0.011, 0.11, 1.1, 11]}, "c": {"300 K": [0.074, 0.73, 6.6, 33], "600 K": [0.057, 0.57, 5.2, 28], "900 K": [0.042, 0.41, 3.9, 23]}}, "undoped_seebeck_coefficient_microvolt_per_K": {"900 K": -489}, "undoped_seebeck_coefficient_with_scattering_by_density_of_states_microvolt_per_K": {"900 K": -900}, "undoped_seebeck_coefficient_by_axis_microvolt_per_K": {"a": {"900 K": -738}, "b": {"900 K": -940}, "c": {"900 K": 430}}, "undoped_conductivity_over_relaxation_time_1e18_per_ohm_m_s": {"900 K": 3.7e-05}, "undoped_conductivity_over_relaxation_time_by_axis_1e18_per_ohm_m_s": {"a": {"900 K": 2.7e-05}, "b": {"900 K": 5e-05}, "c": {"900 K": 3.2e-05}}, "undoped_carriers_of_each_sign_per_cm3": {"900 K": 510000000000000.0}, "fermi_level_below_the_valence_band_top_eV": {"300 K": [-0.09, -0.03, 0.05, 0.23], "600 K": [-0.24, -0.12, 0.01, 0.21], "900 K": [-0.42, -0.24, -0.06, 0.18]}, "conductivity_mass_in_electron_masses": {"300 K": [0.84, 0.85, 0.92, 1.6], "600 K": [1.0, 1.0, 1.1, 1.8], "900 K": [1.3, 1.4, 1.4, 2.1]}, "seebeck_mass_in_electron_masses": {"300 K": [1.1, 1.1, 1.1, 1.0], "600 K": [1.1, 1.1, 1.1, 1.1], "900 K": [1.2, 1.2, 1.2, 1.2]}, "highest_power_factor_over_relaxation_time_1e10_W_per_m_K2_s": {"300 K": 5.6, "600 K": 12, "900 K": 17}, "doping_at_that_power_factor_per_cm3": {"300 K": 8e+19, "600 K": 2e+20, "900 K": 3e+20}, "seebeck_coefficient_at_that_power_factor_microvolt_per_K": {"300 K": 153, "600 K": 165, "900 K": 172}, "gap_of_these_bands_eV": 1.92}, "structure": {"cell": {"a": 12.997, "b": 3.898, "c": 13.133}, "sites": [["Ca", "4c", 0.1298, 0.25, 0.0819], ["Y", "4c", 0.3541, 0.25, 0.2967], ["Y", "4c", 0.3917, 0.25, 0.9168], ["S", "4c", 0.0288, 0.25, 0.8824], ["S", "4c", 0.2442, 0.25, 0.4744], ["S", "4c", 0.2821, 0.25, 0.737], ["S", "4c", 0.4672, 0.25, 0.1173]], "relaxed_in": "r²SCAN", "starting_structure": "a calculated one from the Materials Project"}, "ground_state": {"method": "r²SCAN", "program": "dft", "energy_above_hull_meV_per_atom": 0, "magnetic_order": "none"}, "notes_on_the_results": {"notes": ["The bands have a gap of 1.92 eV, against a gap of 1.93 eV without spin–orbit coupling.", "The sums count the calculated bands' states within 1.2 eV of the band edges, with BoltzTraP2's limit on the Fermi function's argument (fd._FD_XMAX) set to 60. For the second set, our script finds the mean squared velocity at each energy in bins of 0.005 meV, on up to eight randomly shifted k-meshes.", "BoltzTraP2 interpolated the bands from 477 k-points that symmetry leaves distinct, and misses further points near the edges by about 3 meV. The crystal's lattice planes lie up to 13.1 Å apart, so each k-point near a band edge was put on a line of 16 across the zone, at right angles to those planes. As a check, the sums were repeated with lines of half as many, and with a Fourier series that is smoother from one line to the next, each time with other random shifts. That changes the given tables of Seebeck coefficients and conductivities by 4% or less, with a coefficient's size taken as at least 86 μV/K and at most 500.", "The undoped values hang on the gap, and the coefficient above all on the assumption that electrons and holes have the same relaxation time. At 900 K they hold only for a perfect crystal, since a real one's defects can outnumber so few carriers. At 300 and 600 K so few carriers cross the gap that they aren't given.", "The remaining notes are on the crystal's structure and ground state.", "Learned potentials relaxed some other structures of this formula and put them higher, and DFT didn't calculate them, so one may still be lower."]}, "run_times": {"this_property": ["r²SCAN+SOC single point with band energies, 3 runs (28 atoms, 20 k-points): from 44 s (bands at 20 k-points) to 1.9 min (bands at 81 k-points) on 16 vCPUs (AMD EPYC), summing to 4.4 min.", "r²SCAN+SOC single point with band energies, 2 runs (28 atoms, 20 k-points, bands at 175 k-points): 4.2 to 6.6 min each on 16 vCPUs (Intel Xeon).", "BoltzTraP2, band interpolation and Boltzmann transport, 3 runs (28 atoms, 25 bands): from 11 s (249 irreducible k-points) to 18 s (477 irreducible k-points) on 4 vCPUs (AMD EPYC), summing to 43 s.", "Together these used 4.1 vCPU-hours."]}}